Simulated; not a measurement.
{"formula": "PbO", "space_group": "Pbcm", "property": "vacancy", "of": {"defect": "Pb vacancy", "charge": 0}, "method": {"name": "r²SCAN+rVV10 supercell, relaxed in a fixed cell", "program": "our DFT code", "known_error": "In 25 pure metals the vacancy's energy was 0.3 eV from the measured one on average and up to 1.1 eV off, and five vacancies other than O's in compounds with a gap were 0.2 to 1.1 eV too low; no alloy or metallic compound was checked, and of magnetic compounds only two oxides, whose O vacancies were 0.3 and 0.9 eV too high."}, "notes": ["It is in a supercell of 64 atoms that repeats every 11.1 Å.", "In the compound the chemical potential of Pb is at most its element's, and wherever it is lower, the vacancy costs less by as much.", "Only the neutral defect was calculated, though in a crystal with a gap a charged one may cost less.", "The values leave out spin–orbit coupling.", "The remaining notes are on the crystal's structure and ground state.", "The crystal's relaxation began in space group Pca2_1 with 8 atoms in the primitive cell, and ended within 0.03 Å of the higher symmetry of space group Pbcm.", "The gap in r²SCAN+rVV10 is typically 20 to 30% too narrow, by our tests.", "With spin–orbit coupling a gap in r²SCAN+rVV10 is usually too narrow, so it needn't be nearer the real one than the gap without."], "caution": "Some of these results are doubtful; see the notes after them.", "structure": {"cell": {"a": 5.93, "b": 5.508, "c": 4.706}, "sites": [["Pb", "4d", 0.2298, 0.0109, 0.25], ["O", "4d", 0.1329, 0.407, 0.25]], "relaxed_in": "r²SCAN+rVV10", "starting_structure": "a calculated one from the Materials Project"}, "values": {"formation_energy_with_its_atom_put_in_its_element_eV": 4.72, "element_as": "fcc Pb (space group Fm-3m)", "change_of_net_moment_muB": 0.0, "is_lower_by_another_search": true}, "ground_state": {"method": "r²SCAN+rVV10", "program": "our DFT code", "energy_above_hull_meV_per_atom": 0, "magnetic_order": "none"}, "notes_on_the_results": {"notes": ["With no atom moved, it would take 6.00 eV in a run without spin, and perhaps far less with spin.", "Relaxing moves the nearest atoms: 4 O by up to 0.67 Å outwards. The only distance that shortens by 0.4 Å or more, to under 3.6 Å, is O–Pb, from 3.82 to 3.13 Å.", "The crystal's gap in r²SCAN+rVV10 is 2.43 eV, and the vacancy leaves 2.0 empty states in it, about 0.6 eV above the valence band.", "Many real oxides, nitrides and halides trap a hole on one or two anions beside a cation's vacancy, and a functional without exact exchange tends to spread it. So such a vacancy's empty levels may lie much deeper in the gap, and nothing here shows that it is a shallow acceptor.", "A learned potential (PET-OMat) gave DFT its first guess, and found no other low minimum by pushing the atoms around this vacancy. From the undistorted crystal, DFT reached the same energy. Four further starting structures for DFT had a new bond between two of the vacancy's anions. Those gave no clearly lower form. Also relaxed: the same site from a starting structure with bonded anions, 0.24 eV higher (its largest move is O's 1.20 Å and its shortest new contact is O–O at 1.49 Å).", "Our separate study of its charges, by VASP in the same functional, gave the neutral vacancy 4.39 eV against its element. So a lower form may have been missed here, though that study's supercell and single k-point may account for a few tenths of an eV."]}, "run_times": {"this_property": ["The learned potential PET-OMat, relaxations of a supercell with a vacancy (63 atoms, 1 defect position): 29 s on 16 vCPUs (Intel Xeon).", "Our DFT code, r²SCAN+rVV10 relaxation in a fixed cell, 7 runs (4 k-points): from 32 s (63 atoms, 9 steps) to 1.7 min (63 atoms, 17 steps) on 16 vCPUs (AMD EPYC), summing to 5.8 min.", "Our DFT code, r²SCAN+rVV10 single point, 14 runs (63 atoms): from 18 s (4 k-points, spin-polarised) to 50 s (16 k-points) on 16 vCPUs (AMD EPYC), summing to 7.2 min.", "Our DFT code, r²SCAN+rVV10 single point, 2 runs (8 atoms): 9 s (32 k-points) and 13 s (128 k-points) on 4 vCPUs (AMD EPYC).", "Together these used 3.6 vCPU-hours.", "Its runs, timed or not, include those on the perfect crystal, but not any shared ones behind its element's energy."]}}